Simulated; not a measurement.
{"step": "CHCCHCCCHCO* → CHCCHCCCH* + CO*", "face": "Ru(10-11)", "about": "Part of a network of reactions for the thermal atomic layer deposition of Ru on itself. The slab was cut from the crystal at rev-vdW-DF2's lattice (a = 2.711, c = 4.276 Å), and is 6.5 Å thick, with its lowest 50% of atoms held. In rev-vdW-DF2 its surface energy is 10% above that of the lowest face that was tried, (0001). In rev-vdW-DF2's tests of this slab with Cl, CO and an adatom, a finer k-mesh than the energies' moved an energy of adsorption by up to 0.02 eV (1.0%), a wider cell (where the site was the same) by 0.008 eV (0.4%), and more held layers by 0.09 eV (4.8%), where the percentages are of those energies' mean size.", "method": "Plane-wave PAW DFT in our DFT code. rev-vdW-DF2 made the structures and vibrations, from starts that learned potentials proposed, and r²SCAN+rVV10, optB88-vdW and RPBE are single points on those structures. optB88-vdW is close kin to rev-vdW-DF2, so their agreement shows little, and RPBE has no dispersion, so it binds large fragments too weakly. A star marks what is adsorbed. Each fragment is alone in its cell on a clean face, where a film that grows is crowded and rough. Energies are electronic, with no zero-point energy unless they say so. The slab is Ru56, with its lowest 28 atoms held, in a cell of 0.93 nm² by 22.5 Å, with a dipole correction. Its k-mesh is 2×2 shifted for structures and 3×3 for energies, which are extrapolated from a Gaussian smearing of 0.2 eV. Each energy had a search for lower electronic states. rev-vdW-DF2's also tested for a magnet, and the other methods have spin only where it found one. Wavenumbers are with the slab held still, so by the reduced mass the stretch of a bond to one of its atoms is too low, by up to about half where that atom is much the lighter. Reactants and products are each at their lowest found, and apart, from runs that aren't among those timed here. Atoms count as bonded within 1.22 times the sum of their covalent radii plus 0.1 Å, and hollows of different stacking aren't told apart.", "search": "The learned potential PET-MAD began 18 scans and 40 guesses with the bonds half made, and refined the lowest, which it also tried at 24 other places. Another learned potential climbed from 32 copies of the lowest tops. DFT tried 3 of the lowest paths, and a lower one may exist. Moves between sites and conformers are taken to be faster than the step. One calculator jumped between all these structures, which is the likely cause of any warning on its trajectory's energy.", "known_errors": ["Against 15 barriers of small molecules on Ru, Rh, Ir and NiAl, derived from measurements (three are those of functionals that match molecular beams, one of them RPBE), the mean absolute error was 0.41 eV (46% of the mean size) in rev-vdW-DF2, 0.50 (55%) in r²SCAN+rVV10, 0.35 (39%) in optB88-vdW and 0.16 (18%) in RPBE. On average rev-vdW-DF2 put the 7 from the gas 0.56 eV (77%) too low, the 5 splittings on the surface 0.29 eV (31%) too low and the 3 recombinations 0.28 eV (22%) too high. In rev-vdW-DF2, 29 differences between them of over 0.2 eV (0.87 on average) were 58% off, and 86% had the right sign. So rev-vdW-DF2 missed our pass mark (0.2 eV and 25%, with differences under 50% off and 85% right in sign). RPBE met it. Trends between faces are barely tested. No measured case had a halogen, a precursor or a large ligand, or was on Mo or a silicide.", "A random 162 steps were searched again on PET-MAD alone, about three times as hard and from another seed. In rev-vdW-DF2 its top was over 0.1 eV lower (about 14% of a typical barrier) in 24, and that much higher in 11. Only 10 of the lower ones were converged saddles that lead to the products, and those were at most 0.5 eV lower.", "As a test of the program alone, VASP made r²SCAN+rVV10 single points on the same structures for 1099 steps of smaller fragments without spin. Its barriers differed from our DFT code's by a mean 0.004 eV (0.6% of their mean size), and by at most 0.03."], "outcome": "The top is a saddle that was converged on DFT's forces, with a negative curvature along its mode. DFT relaxations from its two sides gave the structures before and after it. Those could stop at 0.05 eV/Å, so either may be a shelf and no true minimum.", "top_above_the_reactants_eV": {"rev-vdW-DF2": 1.03, "r²SCAN+rVV10": 1.2, "optB88-vdW": 0.96, "RPBE": 0.92, "range": "0.28 eV, 27% of their mean size (0.24 eV without RPBE)"}, "reaction_energy_eV": {"rev-vdW-DF2": -0.37, "r²SCAN+rVV10": -0.3, "optB88-vdW": -0.37, "RPBE": -0.38, "range": "0.08 eV, 23% of their mean size (0.07 eV without RPBE)", "signs": "agree"}, "rates": {"about": "By transition-state theory, at kT/h over the highest in free energy of the top and the two sides, with no tunnelling, diffusion or count of equivalent paths. Where two fragments meet, a constant is per site, and is to be multiplied by both coverages. The adsorbate's atoms vibrate harmonically on a rigid slab, with imaginary modes and those under 50 cm⁻¹ raised to that, which understates the entropy of what is loosely bound.", "°C": [200, 300, 400], "forward": {"rev-vdW-DF2_zero_point_change_to_the_top_eV": -0.05, "rev-vdW-DF2_prefactor_over_the_top_at_300_°C_per_s": "1.3e+13", "log10_rate_constant_per_s": {"rev-vdW-DF2": [2.7, 4.6, 5.9], "r²SCAN+rVV10": [0.9, 3.1, 4.6], "optB88-vdW": [3.4, 5.2, 6.4], "RPBE": [3.8, 5.5, 6.7], "range": [2.9, 2.4, 2.1], "range_without_RPBE": [2.5, 2.1, 1.8]}}, "backward": {"rev-vdW-DF2_zero_point_change_to_the_top_eV": 0.04, "rev-vdW-DF2_prefactor_over_the_top_at_300_°C_per_s": "2.6e+12", "log10_rate_constant_per_s": {"rev-vdW-DF2": [-2.9, -0.2, 1.6], "r²SCAN+rVV10": [-3.9, -1.1, 0.9], "optB88-vdW": [-2.1, 0.4, 2.1], "RPBE": [-1.9, 0.6, 2.3], "range": [2.0, 1.7, 1.4], "range_without_RPBE": [1.8, 1.5, 1.2]}}}, "in_rev-vdW-DF2": {"apart": {"CHCCHCCCHCO*": "C to 2 Ru (×3); C to 1 Ru (×2); C to 3 Ru (×2); O to 1 Ru", "CHCCHCCCH*": "C to 2 Ru (×5); C to 1 Ru", "CO*": "C to 4 Ru"}, "along_the_path": {"before": {"eV_against_the_top_on_the_structures_mesh": -0.11, "parting_C8–C10_Å": 1.47, "bonded": "C to 2 Ru (×4); C to 1 Ru (×3)"}, "top": {"eV_against_the_top_on_the_structures_mesh": 0.0, "parting_C8–C10_Å": 1.56, "bonded": "C to 2 Ru (×5); C to 1 Ru (×2)"}, "after": {"eV_against_the_top_on_the_structures_mesh": -1.36, "parting_C8–C10_Å": 3.02, "bonded": "C to 2 Ru (×5); C to 1 Ru; C to 3 Ru"}}, "at_the_top": {"bonds_to_the_slab_Å": {"C1–Ru(s)": [2.11, 2.16], "C3–Ru(s)": [2.06, 2.11], "C4–Ru(s)": [2.25], "C6–Ru(s)": [2.07, 2.23], "C7–Ru(s)": [2.06, 2.28], "C8–Ru(s)": [2.19, 2.45], "C10–Ru(s)": [1.98]}, "own_bonds_Å": {"C1–C3": 1.43, "C3–C4": 1.44, "C4–C6": 1.41, "C6–C7": 1.4, "C7–C8": 1.46, "C8–C10": 1.56, "C10–O11": 1.2}, "bader_charge_e": -1.32, "bader_charges_e": {"C1": -0.29, "C3": -0.28, "C4": -0.02, "C6": -0.29, "C7": -0.21, "C8": -0.19, "C10": 0.82, "O11": -1.08}, "work_function_eV": {"clean": 5.2, "with_it": 5.03}, "d_band_centre_of_the_bonded_atoms_when_clean_eV": -1.38, "largest_move_of_a_slab_atom_Å": 0.16, "wavenumbers_cm-1": "123i 91 176 227 253 284 298 348 380 406 409 425 447 461 522 581 600 629 661 820 826 880 979 1065 1091 1143 1211 1330 1505 1712 2896 2972 3024", "structure_Å": "C1 0.00 0.00 1.37; H2 0.58 0.02 2.31; C3 -1.43 0.03 1.39; C4 -2.41 0.77 2.15; H5 -2.17 1.35 3.05; C6 -3.66 0.88 1.50; C7 -4.87 1.55 1.34; C8 -6.23 1.25 1.78; H9 -6.35 0.52 2.60; C10 -7.26 2.41 1.99; O11 -7.89 2.63 2.99; Ru(s) 0.52 1.37 -0.21; Ru(s) 0.58 -1.25 -0.22; Ru(s) -2.09 1.52 0.06; Ru(s) -2.09 -1.39 0.06; Ru(s) -4.29 0.07 -0.29; Ru(s) -4.41 2.82 -0.22; Ru(s) -7.03 2.80 0.06; Ru(s) -6.92 0.00 0.11"}}, "run_times": ["a search for a fragment's poses with the learned potential PET-MAD (67 atoms): 468 s on 16 vCPUs (AMD EPYC).", "a search for a step's saddles with the learned potential PET-MAD (67 atoms): 676 s on 16 vCPUs (AMD EPYC).", "rev-vdW-DF2 search for a saddle and its ends in our DFT code, with the learned potential PET-MAD choosing the steps, 2 runs (67 atoms): 317 to 422 s each on 16 vCPUs (AMD EPYC).", "rev-vdW-DF2 relaxation of a slab in our DFT code (56 atoms): 27 s on 16 vCPUs (AMD EPYC).", "rev-vdW-DF2 single point on a slab in our DFT code, with a search for lower electronic states, 3 runs (56 to 67 atoms): 19 to 290 s each on 16 vCPUs (AMD EPYC).", "r²SCAN+rVV10 single point on a slab in our DFT code, with a search for lower electronic states, 2 runs (56 to 67 atoms): 130 to 134 s each on 16 vCPUs (AMD EPYC).", "optB88-vdW single point on a slab in our DFT code, with a search for lower electronic states, 2 runs (56 to 67 atoms): 45 to 47 s each on 16 vCPUs (AMD EPYC).", "RPBE single point on a slab in our DFT code, with a search for lower electronic states, 2 runs (56 to 67 atoms): 41 to 65 s each on 16 vCPUs (Intel Xeon).", "searches for saddles and their ends with a learned potential, and not DFT (67 atoms): 20 s on one shared H100.", "rev-vdW-DF2 force constants of an adsorbate by finite differences in our DFT code, 2 runs (67 atoms): 570 to 706 s each on 16 vCPUs (Intel Xeon)."]}